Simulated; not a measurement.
{"formula": "KN3", "space_group": "I4/mcm", "property": "the electronic and static permittivities, Born charges and optical vibrations at Γ", "method": {"name": "the dielectric response, starting from the crystal as relaxed in PBEsol", "program": "our DFT code", "run_in": "PBEsol", "as_run": ["Our DFT code calculated the response to a field and the vibrations at Γ by perturbation theory in PBEsol, for the relaxed crystal."], "by_quantity": ["birefringence: PBEsol, of the electrons alone, at long wavelengths; in size", "refractive index: PBEsol, of the electrons alone, at long wavelengths"], "in_general": "Perturbation theory gives the electronic permittivity and, except in most magnets, the Born charges. Where it can't take the ground state's functional, another stands in. Harmonic vibrations give the ions' part. Against measurements, r²SCAN's electronic permittivity was typically 5% off (HSE06's 2%), at worst 31% high or 66% low, and the top frequency 3%. Across 120 crystals, r²SCAN's static permittivity was typically 4% off below 20, and 21% above. Our DFT code gives the electrons' response and force constants. A repeat uses VASP. Our own scripts take slopes where runs give only forces or Berry phases, impose symmetry and sum rules, find the modes, and apply Gonze and Lee's formulas."}, "notes": ["Our DFT code calculated the response to a field and the vibrations at Γ by perturbation theory in PBEsol, for the relaxed crystal."], "structure": {"cell": {"a": 6.065, "c": 7.044}, "sites": [["K", "4a", 0, 0, 0.25], ["N", "4d", 0, 0.5, 0], ["N", "8h", 0.1377, 0.6377, 0]], "relaxed_in": "PBEsol", "starting_structure": "a measured one from the Crystallography Open Database"}, "values": {"electronic_permittivity": 2.6, "static_permittivity": 5.8, "refractive_index": 1.613, "birefringence": 0.238, "lowest_optical_vibration_at_Γ_in_cm⁻¹": 94, "highest_vibration_at_Γ_without_the_longitudinal_shift_in_cm⁻¹": 2100, "highest_vibration_at_Γ_with_the_longitudinal_shift_in_cm⁻¹": 2154}, "notes_on_the_results": {"notes": ["Electronic permittivity ε∞, with the ions held: 2.85 in the plane of a and b and 2.10 along c, with a mean of 2.60. Well below the gap and above the vibrations, the mean gives a refractive index of 1.613, and the birefringence is 0.238, with the lower index for a field along c.", "Born charges in e, as means over directions: K +1.22, N1 +1.16 (principal values −0.11, −0.05 and +3.64), N2 −1.19 (principal values −2.42, −0.62 and −0.53).", "Static permittivity, with the ions free and the cell held: 6.24 in the plane of a and b and 5.07 along c, with a mean of 5.85. Of the 3.25 that the ions add to the mean, 1.84 comes from the vibration at 133 cm⁻¹ (kinetic energy 58% N and 42% K), 0.98 from that at 131 cm⁻¹ (52% K and 48% N) and 0.31 from that at 159 cm⁻¹ (90% N). The polar vibrations' mean frequency, weighted by what each adds and taken over inverse squares, is 137 cm⁻¹.", "Optical vibrations at Γ, without the longitudinal shift, in cm⁻¹: 94, 106 (×2), 131*, 133* (×2), 144 (×2), 144, 154, 159* (×2), 204, 646*, 650* (×2), 652, 1345, 1348, 2100* (×2). Those marked * are infrared-active. The lowest one's kinetic energy is 100% N, and the highest one's 100% N. With the field that a long polar wave brings, the highest frequency in any direction is 2154 cm⁻¹."]}, "run_times": {"this_calculation": ["Our DFT code, PBEsol DFPT Γ-point phonons, permittivity and Born charges with their ground state (8 atoms, 4×4×4 k-mesh): 21 s on 4 vCPUs (AMD EPYC)."]}}